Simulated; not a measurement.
{"formula": "BaMo2O4(PO4)2", "space_group": "P2_1/c", "property": "spin–orbit splittings at the band edges", "method": {"name": "r²SCAN with spin–orbit coupling", "program": "dft", "known_error": "In our tests on 11 semiconductors with no atom heavier than tellurium, r²SCAN's split-off energies were typically 5% under the measured ones (in Carrier and Wei, arXiv:cond-mat/0403409), while its gaps are usually too narrow, and its spin splittings have had only one test against measurement (Sakano et al., arXiv:1205.3005)."}, "notes": ["The bands, and so the gap, were made self-consistent with spin–orbit coupling, with no atom moved.", "The crystal has an inversion, which with time reversal keeps every level twofold, so no band's spins are split.", "Coordinates of k are in the reciprocal axes of the conventional cell.", "The remaining notes are on the crystal's structure and ground state.", "In a wide-gap oxide of Ti, V, Nb, Ta, Mo or W, the gap in r²SCAN is typically 0 to 15% below the measured edge of absorption, by our tests."], "structure": {"cell": {"a": 6.396, "b": 7.174, "c": 10.045, "beta": 95.04}, "sites": [["Ba", "2a", 0, 0, 0], ["Mo", "4e", 0.273, 0.0324, 0.6745], ["P", "4e", 0.2356, 0.0554, 0.344], ["O", "4e", 0.0437, 0.5745, 0.8156], ["O", "4e", 0.2197, 0.1644, 0.4731], ["O", "4e", 0.231, 0.6808, 0.1016], ["O", "4e", 0.2499, 0.1784, 0.2203], ["O", "4e", 0.3155, 0.5226, 0.3394], ["O", "4e", 0.4335, 0.5709, 0.857]], "relaxed_in": "r²SCAN", "starting_structure": "a measured one from the Crystallography Open Database"}, "values": {"r²SCAN_gap_without_the_coupling_eV": 3.28, "r²SCAN_gap_with_the_coupling_eV": 3.28, "valence_top_at": "zone-boundary point k = (0, 0.5, 0.5)", "conduction_bottom_at": "near k = (0.38, 0.25, −0.29)", "valence_spin_splitting_meV": 0, "valence_spin_splitting_coefficient_α_eV_Å": 0, "conduction_spin_splitting_meV": 0, "conduction_spin_splitting_coefficient_α_eV_Å": 0}, "ground_state": {"method": "r²SCAN", "program": "dft", "energy_above_hull_meV_per_atom": 0, "magnetic_order": "none"}, "notes_on_the_results": {"notes": ["Without the coupling, neither edge is a threefold level that lies clear of the other bands, so no split-off energy is given."]}, "run_times": {"this_property": ["r²SCAN+SOC single point with band energies (34 atoms, 24 k-points, with a search for the band edges over many further k-points): 24 s on 16 vCPUs (AMD EPYC)."]}}